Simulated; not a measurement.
{"material": "Fm-3m YSe(100) on P6₃/mmc Cr₂AlC(0001)", "family": "joints between two conductors", "design": {"substrate": "Cr2AlC", "film": "YSe", "fit": 1}, "method": "One abrupt interface between two stoichiometric slabs in vacuum, at 0 K, with the film strained to the substrate. Indices are on the axes of each space group's standard setting. Each crystal was relaxed beforehand in r²SCAN+rVV10 in VASP. The learned potential PET-MAD ranked its faces and endings, and with D3 chose the arrangement, and but for magnetic metals and some other magnets set the film's thinning and inner displacements and each slab's far face, which DFT holds as they are. r²SCAN+rVV10 in our DFT code (PAW, 480 eV, dipole correction) relaxed up to 6 Å on each side of the interface, and the same atoms of each slab alone, for up to three pairs of endings. The values are those of the pair with the highest work of separation less the cost of its two cuts, which is the potential's less what the bare slabs gain in DFT.", "check_against_measurements": {"summary": "The works were compared with published values for 30 pairs. The 6 pairs of solid elements, whose values rest on estimated surface energies, were 0.27 J/m² off (root mean square), but the 24 of a metal on a carbide, nitride or boride, mostly measured as liquid drops and then raised by 28% (the median by which the solid metals' calculated surface energies exceed their liquids' measured surface tensions), were 1.3 J/m² too high on average, and their differences hardly beat predicting none (1.15 against 1.26 J/m²). The work functions of 41 faces, nearly all of elements, were 0.31 eV off, and 0.11 eV too low on average. Works between other compounds, and the distance, are unchecked. About a fifth of the library was added after this comparison: most of its magnets, ordered alloys and semimetals, every crystal of over 24 atoms, and those with Pr, Nd or a noble gas.", "properties": {"work of separation": {"bar": "missed, with an error in a change of 1.18 J/m², against a bar of 0.45 and 1.44 for predicting no change", "least_change_taken_as_resolved": "1.45 J/m²"}, "contact potential": {"bar": "missed, with an error in a change of 0.41 eV, against a bar of 0.30 and 0.82 for predicting no change", "least_change_taken_as_resolved": "0.45 eV"}}}, "warnings": ["Cr₂AlC is taken to have no magnetic order, and so has no spin here, whether or not r²SCAN would give it a moment.", "Nothing tests how far the two crystals would react in time, or whether this interface could be grown. Other faces, endings or oxygen contents can give very different values."], "substrate": {"formula": "Cr2AlC", "space_group": "P6_3/mmc", "lattice_lengths_A": [2.824, 2.824, 12.603], "face": "(0001)", "cells_in_the_ending": 1, "outer_planes_before_relaxing": "Cr, C at 1.1 Å, Cr at 2.1 Å", "on_the_relaxed_bare_face": "each element's outermost atom lies at a depth of 0.0 Å for Cr, 1.0 Å for C and 4.2 Å for Al", "bare_work_function_eV": 4.73}, "film": {"formula": "YSe", "space_group": "Fm-3m", "lattice_lengths_A": [5.742, 5.742, 5.742], "face": "(100)", "cells_in_the_ending": 1, "outer_planes_before_relaxing": "YSe, YSe at 2.9 Å", "on_the_relaxed_bare_face": "each element's outermost atom lies at a depth of 0.0 Å for Se and 0.5 Å for Y", "note": "The lattice lengths are the unstrained crystal's, and the bare levels the strained film's.", "bare_work_function_eV": 2.7}, "fit": "5 cells of YSe(100) on 12 of Cr₂AlC(0001), with [001] along [11-20], in 82.9 Å² and 146 atoms; the film is strained by +2.2% and −1.6% in the plane and +0.1% along its normal", "values": {"work_of_separation_J_per_m2": 2.35, "shortest_distance_across_A": 2.49, "contact_potential_eV": -2.02}, "standard_errors": {}, "definitions": {"work_of_separation_J_per_m2": "The energy to part the interface into two relaxed slabs, with the film still strained.", "shortest_distance_across_A": "The shortest distance between an atom of the substrate and one of the film.", "contact_potential_eV": "The film's work function less the substrate's, on the bare faces that join."}, "search": ["the learned potential PET-MAD, with D3's dispersion, relaxed 32 placings of 2 pairs of endings, and has a work of separation of 2.16 J/m² for this one", "Cr₂AlC ends, before relaxing and in one cell of its face, in Cr, C at 1.1 Å, Cr at 2.1 Å", "YSe ends, before relaxing and in one cell of its face, in YSe, YSe at 2.9 Å"], "other_endings": ["in the same DFT with Cr₂AlC ending in Al, Cr at 2.1 Å, which ranks 0.74 J/m² behind: contact potential −1.80 eV and work of separation 1.57 J/m², with a bare work function of 4.50 eV for Cr₂AlC and Y–Al nearest across (its joined cell's furthest atom, of Y, moved 0.70 Å)"], "bonding": "shortest distance across 2.49 Å (Se–Cr, the film's atom first); contacts within 1.17 times their covalent radii and 0.7 Å of both atoms' shortest: Se–Cr 12.1 per nm² at 2.49–2.68 Å, Y–Cr 12.1 per nm² at 2.69–3.10 Å", "structure": {"cell_A": [[5.648, 0.0, 0.0], [-2.824, 14.675, 0.0], [0.0, 0.0, 38.4]], "symbols": "Al Cr C Cr Al Cr C Cr Al Cr C Cr Al Cr C Cr Al Cr C Cr Al Cr C Cr Al Cr C Cr Al Cr C Cr Al Cr C Cr Al Cr C Cr Al Cr C Cr Al Cr C Cr Al Cr C Cr Al Cr C Cr Al Cr C Cr Al Cr C Cr Al Cr C Cr Al Cr C Cr Al Cr C Cr Al Cr C Cr Al Cr C Cr Al Cr C Cr Al Cr C Cr Al Cr C Cr Y Se Y Se Y Se Y Se Y Se Y Se Y Se Y Se Y Se Y Se Y Se Y Se Y Se Y Se Y Se Y Se Y Se Y Se Y Se Y Se Y Se Y Se Y Se Y Se Y Se", "substrate_atoms": 96, "positions_from_the_learned_potential_A": [[-0.0, 1.64, 6.81], [1.41, 0.82, 8.98], [-0.0, 0.0, 10.04], [0.0, 1.63, 11.12], [1.4, 0.81, 13.22], [0.0, 1.61, 15.34], [-0.0, 0.01, 16.49], [1.47, 0.84, 17.48], [2.82, 1.64, 6.81], [4.24, 0.82, 8.98], [2.82, 0.0, 10.04], [2.83, 1.63, 11.12], [4.24, 0.81, 13.22], [2.82, 1.64, 15.29], [2.82, 0.02, 16.33], [4.18, 0.84, 17.48], [1.41, 4.08, 6.81], [2.82, 3.26, 8.98], [1.41, 2.45, 10.04], [1.41, 4.08, 11.12], [2.82, 3.26, 13.21], [1.43, 4.07, 15.3], [1.4, 2.45, 16.39], [2.82, 3.24, 17.44], [-0.0, 6.53, 6.81], [1.41, 5.71, 8.98], [-0.0, 4.9, 10.04], [0.0, 6.52, 11.12], [1.42, 5.71, 13.21], [0.0, 6.52, 15.28], [-0.0, 4.89, 16.32], [1.37, 5.67, 17.45], [-1.42, 8.97, 6.81], [-0.0, 8.16, 8.98], [-1.41, 7.34, 10.04], [-1.41, 8.97, 11.12], [-0.0, 8.17, 13.23], [-1.47, 8.98, 15.34], [4.21, 7.32, 16.41], [-0.0, 8.13, 17.3], [4.23, 4.08, 6.81], [-0.0, 3.26, 8.98], [4.24, 2.45, 10.04], [4.24, 4.08, 11.12], [-0.0, 3.26, 13.22], [4.22, 4.07, 15.3], [4.24, 2.45, 16.39], [-0.0, 3.3, 17.43], [2.82, 6.53, 6.81], [4.24, 5.71, 8.98], [2.82, 4.9, 10.04], [2.83, 6.52, 11.12], [4.23, 5.71, 13.21], [2.83, 6.52, 15.34], [2.82, 4.89, 16.41], [4.28, 5.67, 17.45], [1.41, 8.97, 6.81], [2.82, 8.16, 8.98], [1.41, 7.34, 10.04], [1.41, 8.97, 11.12], [2.82, 8.15, 13.22], [1.47, 8.98, 15.34], [1.44, 7.32, 16.41], [2.83, 8.12, 17.58], [-0.0, 11.42, 6.81], [1.41, 10.6, 8.98], [-0.0, 9.79, 10.04], [0.0, 11.42, 11.12], [1.42, 10.6, 13.23], [0.0, 11.41, 15.3], [-0.0, 9.78, 16.33], [1.34, 10.59, 17.49], [-1.42, 13.87, 6.81], [-0.0, 13.05, 8.98], [-1.41, 12.23, 10.04], [-1.41, 13.86, 11.12], [-0.0, 13.05, 13.23], [-1.47, 13.86, 15.34], [-1.44, 12.22, 16.45], [-0.0, 13.08, 17.3], [2.82, 11.42, 6.81], [-1.41, 10.6, 8.98], [2.82, 9.79, 10.04], [2.83, 11.42, 11.12], [-1.42, 10.6, 13.23], [2.83, 11.4, 15.39], [2.82, 9.78, 16.52], [-1.34, 10.59, 17.5], [1.41, 13.87, 6.81], [2.82, 13.05, 8.98], [1.41, 12.23, 10.04], [1.41, 13.86, 11.12], [2.82, 13.04, 13.23], [1.47, 13.86, 15.34], [1.44, 12.22, 16.44], [2.83, 13.06, 17.59], [-0.01, 1.81, 31.19], [2.81, 1.81, 31.59], [2.82, 1.81, 28.62], [-0.01, 1.81, 28.47], [-0.01, 1.81, 25.69], [2.82, 1.81, 25.69], [2.82, 1.84, 22.67], [-0.01, 1.79, 22.85], [-0.02, 1.72, 20.02], [2.81, 1.86, 19.6], [-0.01, 7.68, 31.19], [2.81, 7.68, 31.59], [2.82, 7.68, 28.62], [-0.01, 7.68, 28.47], [-0.01, 7.68, 25.69], [2.82, 7.68, 25.69], [2.82, 7.66, 22.84], [-0.01, 7.67, 22.84], [-0.02, 7.54, 19.93], [2.81, 7.73, 20.06], [2.81, 4.75, 31.19], [-0.01, 4.75, 31.59], [-0.01, 4.74, 28.62], [2.82, 4.74, 28.47], [2.82, 4.74, 25.69], [-0.01, 4.74, 25.69], [-0.01, 4.69, 22.67], [2.81, 4.75, 22.86], [2.82, 4.8, 20.04], [-0.0, 4.65, 19.64], [-0.01, 13.55, 31.19], [2.81, 13.55, 31.59], [2.82, 13.55, 28.62], [-0.01, 13.55, 28.47], [-0.01, 13.55, 25.69], [2.82, 13.55, 25.69], [2.82, 13.56, 22.85], [-0.01, 13.54, 22.83], [-0.01, 13.63, 19.93], [2.82, 13.47, 20.08], [2.81, 10.62, 31.19], [-0.01, 10.62, 31.59], [-0.01, 10.61, 28.62], [2.82, 10.61, 28.47], [2.82, 10.61, 25.69], [-0.01, 10.61, 25.69], [-0.01, 10.61, 22.73], [2.81, 10.61, 22.87], [2.82, 10.61, 20.03], [-0.0, 10.58, 19.75]], "relaxed_positions_A": [[-0.0, 1.64, 6.81], [1.41, 0.82, 8.98], [-0.0, 0.0, 10.04], [0.0, 1.63, 11.12], [1.4, 0.81, 13.2], [0.0, 1.62, 15.3], [0.0, 0.02, 16.45], [1.47, 0.85, 17.42], [2.82, 1.64, 6.81], [4.24, 0.82, 8.98], [2.82, 0.0, 10.04], [2.83, 1.63, 11.12], [4.25, 0.81, 13.2], [2.83, 1.63, 15.26], [2.83, -0.01, 16.32], [4.18, 0.85, 17.42], [1.41, 4.08, 6.81], [2.82, 3.26, 8.98], [1.41, 2.45, 10.04], [1.41, 4.08, 11.12], [2.83, 3.26, 13.19], [1.43, 4.08, 15.27], [1.41, 2.45, 16.34], [2.82, 3.24, 17.38], [-0.0, 6.53, 6.81], [1.41, 5.71, 8.98], [-0.0, 4.9, 10.04], [0.0, 6.52, 11.12], [1.42, 5.71, 13.2], [0.0, 6.54, 15.25], [0.0, 4.9, 16.27], [1.36, 5.68, 17.4], [-1.42, 8.97, 6.81], [-0.0, 8.16, 8.98], [-1.41, 7.34, 10.04], [-1.41, 8.97, 11.12], [0.0, 8.17, 13.2], [-1.46, 8.98, 15.29], [4.22, 7.33, 16.37], [0.0, 8.15, 17.28], [4.23, 4.08, 6.81], [-0.0, 3.26, 8.98], [4.24, 2.45, 10.04], [4.24, 4.08, 11.12], [0.0, 3.26, 13.2], [4.22, 4.08, 15.27], [4.24, 2.45, 16.35], [0.0, 3.3, 17.36], [2.82, 6.53, 6.81], [4.24, 5.71, 8.98], [2.82, 4.9, 10.04], [2.83, 6.52, 11.12], [4.23, 5.71, 13.2], [2.83, 6.52, 15.32], [2.83, 4.9, 16.39], [4.29, 5.68, 17.4], [1.41, 8.97, 6.81], [2.82, 8.16, 8.98], [1.41, 7.34, 10.04], [1.41, 8.97, 11.12], [2.83, 8.15, 13.2], [1.46, 8.98, 15.29], [1.43, 7.33, 16.38], [2.83, 8.14, 17.5], [-0.0, 11.42, 6.81], [1.41, 10.6, 8.98], [-0.0, 9.79, 10.04], [0.0, 11.42, 11.12], [1.43, 10.6, 13.2], [0.0, 11.41, 15.26], [0.0, 9.78, 16.28], [1.35, 10.6, 17.41], [-1.42, 13.87, 6.81], [-0.0, 13.05, 8.98], [-1.41, 12.23, 10.04], [-1.41, 13.86, 11.12], [0.0, 13.06, 13.21], [-1.45, 13.87, 15.3], [-1.44, 12.24, 16.38], [0.0, 13.03, 17.29], [2.82, 11.42, 6.81], [-1.41, 10.6, 8.98], [2.82, 9.79, 10.04], [2.83, 11.42, 11.12], [-1.42, 10.6, 13.2], [2.83, 11.42, 15.34], [2.83, 9.78, 16.46], [-1.35, 10.6, 17.41], [1.41, 13.87, 6.81], [2.82, 13.05, 8.98], [1.41, 12.23, 10.04], [1.41, 13.86, 11.12], [2.83, 13.03, 13.21], [1.45, 13.87, 15.3], [1.45, 12.24, 16.38], [2.83, 13.07, 17.52], [-0.01, 1.8, 31.14], [2.82, 1.8, 31.53], [2.82, 1.8, 28.56], [-0.0, 1.8, 28.42], [-0.0, 1.8, 25.63], [2.82, 1.8, 25.63], [2.82, 1.78, 22.48], [-0.0, 1.83, 22.8], [0.0, 1.72, 19.95], [2.83, 1.84, 19.47], [-0.01, 7.67, 31.14], [2.82, 7.67, 31.53], [2.82, 7.67, 28.56], [-0.0, 7.67, 28.42], [-0.0, 7.67, 25.63], [2.82, 7.67, 25.63], [2.82, 7.57, 22.7], [-0.0, 7.71, 22.81], [-0.0, 7.51, 19.91], [2.82, 7.74, 19.96], [2.82, 4.73, 31.14], [-0.01, 4.74, 31.53], [-0.0, 4.73, 28.56], [2.82, 4.73, 28.42], [2.82, 4.73, 25.63], [-0.0, 4.73, 25.63], [-0.0, 4.76, 22.48], [2.82, 4.68, 22.81], [2.82, 4.81, 19.99], [-0.0, 4.68, 19.47], [-0.01, 13.54, 31.14], [2.82, 13.54, 31.53], [2.82, 13.54, 28.56], [-0.0, 13.54, 28.42], [-0.0, 13.54, 25.63], [2.82, 13.54, 25.63], [2.82, 13.59, 22.72], [-0.0, 13.52, 22.8], [-0.01, 13.68, 19.89], [2.82, 13.49, 19.98], [2.82, 10.6, 31.14], [-0.01, 10.61, 31.53], [-0.0, 10.6, 28.56], [2.82, 10.6, 28.42], [2.82, 10.6, 25.63], [-0.0, 10.6, 25.63], [-0.0, 10.62, 22.57], [2.82, 10.59, 22.79], [2.82, 10.63, 19.93], [-0.0, 10.59, 19.64]], "largest_force_eV_per_A": 0.058}, "run_times": ["structure search with the learned potential PET-MAD and D3 (146 atoms): 139 s on 16 vCPUs (Intel Xeon).", "r²SCAN+rVV10 relaxation of a slab in our DFT code, 5 runs (50 to 146 atoms): 83 to 698 s each on 16 vCPUs (AMD EPYC, Intel Xeon).", "r²SCAN+rVV10 single point of a slab in our DFT code, 5 runs (50 to 146 atoms): 50 to 356 s each on 16 vCPUs (AMD EPYC, Intel Xeon)."]}